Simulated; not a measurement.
{"formula": "HfCo8Zn3", "space_group": "P3m1", "property": "Bader charges", "method": {"name": "r²SCAN, with Bader's analysis of the density", "program": "our DFT code", "known_error": "In our tests on over 100 crystals, our DFT code's and VASP's mean charges of an element differed by 0.01 e in the median, and by about 0.3 e at most, in perchlorates, where our DFT code's match a calculation with all the electrons."}, "notes": ["Sites are numbered by element in the order of the structure's list, and are given only where an element's atoms differ by 0.05 e or more.", "A Bader charge is not an oxidation state: in a salt it's usually smaller, and in an alloy it also counts how the atoms share the space.", "Our own script averages the atoms' charges, and gives any maximum of the density on a bond between two like atoms of a non-metal or metalloid to those atoms.", "Electrons between the atoms, as in an electride, count as an atom's unless the density has a maximum there.", "The values leave out spin–orbit coupling.", "The remaining notes are on the crystal's structure and ground state.", "r²SCAN puts the magnetic metals Cr, Fe and Co too low in energy beside many of their compounds, so one that has been made can seem unstable, most of all where that element is among its competing phases.", "r²SCAN can give a metal moments that are too large, or that the real one lacks, and can choose the wrong order."], "values": {"mean_charges_e": {"Hf": 1.58, "Co": -0.28, "Zn": 0.23}, "charges_of_unlike_sites_e": {"Co1": -0.39, "Co2": -0.13, "Co3": -0.24, "Co4": -0.34, "Zn1": 0.25, "Zn2": 0.15, "Zn3": 0.29}, "mean_basin_volumes_Å3": {"Hf": 13.0, "Co": 12.4, "Zn": 12.6}}, "structure": {"cell": {"a": 4.738, "c": 7.703}, "sites": [["Hf", "1a", 0, 0, 0], ["Co", "1b", "1/3", "2/3", 0.067], ["Co", "1b", "1/3", "2/3", 0.5698], ["Co", "3d", 0.1636, 0.8364, 0.3192], ["Co", "3d", 0.5046, 0.4954, 0.8121], ["Zn", "1a", 0, 0, 0.6205], ["Zn", "1c", "2/3", "1/3", 0.1384], ["Zn", "1c", "2/3", "1/3", 0.5059]], "relaxed_in": "r²SCAN", "starting_structure": "a calculated one from the Alexandria database"}, "ground_state": {"method": "r²SCAN", "program": "our DFT code", "energy_above_hull_meV_per_atom": 83, "magnetic_order": "ferromagnetic"}, "run_times": {"this_property": ["Our DFT code, r²SCAN single point with Bader charges (12 atoms, 864 k-points, spin-polarised): 3.0 min on 16 vCPUs (Intel Xeon)."]}}